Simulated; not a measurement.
{"formula": "YScGa2", "space_group": "Amm2", "property": "electric field gradients and quadrupole couplings", "method": {"name": "r²SCAN", "program": "dft", "known_error": "In our tests on 74 crystals, none a known magnet or with a U, 83 quadrupole couplings lay typically 10% from the measured ones, but small ones can be far off, and in four salts with nearly degenerate d orbitals Fe's Mössbauer splittings were mostly 1.6 to 3 times too large."}, "notes": ["The gradients are for atoms at rest. Vzz is the tensor's principal value of largest size. A coupling is the size of eQVzz/h, for the isotope's tabulated quadrupole moment Q (Stone, IAEA, INDC(NDS)-0833, 2021). A site's number counts its element's sites in the structure's order.", "The gradients are those of the magnetic state, whose order, uneven filling of the orbitals or slight distortion can give a site a gradient or an asymmetry that the structure's symmetry forbids. Where it makes a site's atoms differ, the largest is given. An NQR line leaves out the hyperfine field of that order, which would split it."], "caution": "Some of these results are doubtful; see the notes after them.", "values": {"sites": {"Y": {"Vzz_1e21_V_per_m2": 2.33, "asymmetry": 0.1}, "Sc": {"Vzz_1e21_V_per_m2": 0.44, "asymmetry": 0.47, "isotope": "45Sc", "quadrupole_coupling_size_MHz": 2.33, "highest_NQR_line_MHz": 0.489}, "Ga1": {"Vzz_1e21_V_per_m2": 2.83, "asymmetry": 0.36, "Vzz_axis": "along a", "isotope": "69Ga", "quadrupole_coupling_size_MHz": 11.7, "highest_NQR_line_MHz": 5.98}, "Ga2": {"Vzz_1e21_V_per_m2": -3.47, "asymmetry": 0.42, "Vzz_axis": "along b", "isotope": "69Ga", "quadrupole_coupling_size_MHz": 14.4, "highest_NQR_line_MHz": 7.39}}}, "structure": {"cell": {"a": 3.981, "b": 4.186, "c": 10.551}, "sites": [["Y", "2a", 0, 0, 0], ["Sc", "2b", 0.5, 0, 0.2762], ["Ga", "2a", 0, 0, 0.7199], ["Ga", "2b", 0.5, 0, 0.5676]], "relaxed_in": "r²SCAN", "starting_structure": "a calculated one from the Open Quantum Materials Database"}, "ground_state": {"method": "r²SCAN", "program": "dft", "energy_above_hull_meV_per_atom": 31, "magnetic_order": "ferromagnetic", "kind_of_order_is_decided_in_this_method": false}, "notes_on_the_results": {"notes": ["By Löwdin's projections, Ga1's p orbital along the axis of Vzz holds 0.78 electrons, and the two across it 0.94 each on average; Ga2's p orbital along the axis of Vzz holds 0.97 electrons, and the two across it 0.84 each on average. These counts move charge from anions to cations, so they compare only between sites with like neighbours, and to about 0.03 electron. In our tests an imbalance of under 0.2 electron followed the gradient poorly.", "At Y and Sc, a coarser mesh of k-points may change the gradient by up to a quarter, or by 0.04 × 10²¹ V/m² where it is small.", "The remaining notes are on the crystal's structure and ground state.", "The magnetic order is undecided, since a rougher run with opposed spins, which are slight within the atomic spheres, ended near or below parallel spins and wasn't followed up. DFT often gives a metal weak moments that the real one lacks, so this one's may not be real."]}, "run_times": {"this_property": ["r²SCAN single point with electric field gradients, 2 runs (4 atoms, spin-polarised): 93 s (4,400 k-points) and 3.2 min (11,520 k-points) on 16 vCPUs (AMD EPYC).", "r²SCAN single point (4 atoms, 2,496 k-points, spin-polarised): 35 s on 16 vCPUs (AMD EPYC).", "Together these used 86 vCPU-minutes."]}}